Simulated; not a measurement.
{"formula": "CeNbO4", "space_group": "I4_1/a", "property": "Bader charges", "method": {"name": "r²SCAN+U (U = 1 eV on Ce), with Bader's analysis of the density", "program": "our DFT code", "known_error": "In our tests on over 100 crystals, our DFT code's and VASP's mean charges of an element differed by 0.01 e in the median, and by about 0.3 e at most, in perchlorates, where our DFT code's match a calculation with all the electrons."}, "notes": ["A Bader charge is not an oxidation state: in a salt it's usually smaller, and in an alloy it also counts how the atoms share the space.", "Our own script averages the atoms' charges, and gives any maximum of the density on a bond between two like atoms of a non-metal or metalloid to those atoms.", "The remaining notes are on the crystal's structure and ground state.", "In our tests on UO₂, CeO₂ and CeF₃, the gap in r²SCAN+U was about 1 to 3 eV too narrow (against the measured gaps in Chen and Kaltsoyannis, J. Phys. Chem. C 126, 11426, 2022; Lukens et al., Chemical Science, 2023; and Itoh et al., Journal of Luminescence, 2009).", "r²SCAN+U can choose the wrong magnetic order, or give one to a crystal that really has none."], "caution": "The crystal's structure or ground state is in some doubt; see the notes after the results.", "structure": {"origin_choice": 2, "cell": {"a": 5.373, "c": 11.513}, "sites": [["Ce", "4a", 0, 0.25, 0.125], ["Nb", "4b", 0, 0.25, 0.625], ["O", "16f", 0.1646, 0.0059, 0.7113]], "relaxed_in": "r²SCAN+U (U = 1 eV on Ce)", "starting_structure": "a measured one from the Crystallography Open Database"}, "values": {"mean_charges_e": {"Ce": 2.24, "Nb": 2.76, "O": -1.25}, "mean_basin_volumes_Å3": {"Ce": 16.8, "Nb": 10.2, "O": 14.0}}, "ground_state": {"method": "r²SCAN+U", "program": "our DFT code", "energy_above_hull_meV_per_atom": 0, "magnetic_order": "ferromagnetic", "kind_of_order_is_decided_in_this_method": false}, "notes_on_the_results": {"notes": ["The remaining notes are on the crystal's structure and ground state.", "The magnetic order is undecided, since the lowest states are too close to rank with confidence.", "The gap depends on the order: in r²SCAN+U and on the same k-points, another state, with opposed spins and no net moment, has a gap that is 0.08 eV wider."]}, "run_times": {"this_property": ["Our DFT code, r²SCAN+U single point with Bader charges (12 atoms, 256 k-points, spin-polarised): 76 s on 4 vCPUs (AMD EPYC)."]}}